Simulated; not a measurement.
{"formula": "C15H18BrNO3", "space_group": "P2_1", "property": "effective masses", "method": {"name": "r²SCAN+rVV10 without spin–orbit coupling or phonons, as the bare bands' conductivity masses, averaged over each edge's carriers at 300 K", "program": "The DFT code and BoltzTraP2 26.3.1"}, "notes": ["A carrier's mass is the harmonic mean over directions.", "The distance to the next band is the least at one k-point, among the states within 0.1 eV of the edge.", "A density-of-states mass gives the effective density of states at 300 K, and can lie under the conductivity mass where a band isn't parabolic.", "Values are capped at 50 mₑ. A heavier mass is only rough, and the interpolation's noise can make it far too light.", "Coordinates of k are in the reciprocal axes of the conventional cell.", "The remaining notes are on the crystal's structure and ground state.", "In a crystal of molecules, the gap in r²SCAN+rVV10 was typically 35 to 45% narrower than by G₀W₀ in our tests."], "values": {"electron_mass_mₑ": "over 50", "electron_masses_by_direction_mₑ": {"along b": 28, "along a": "over 50", "normal to the ab plane": "over 50"}, "electron_density_of_states_mass_mₑ": 22, "effective_density_of_conduction_states_at_300_K_per_cm3": 2.6e+21, "conduction_bottom_at": "zone-boundary point k = (0.5, 0.5, −0.5)", "distance_to_the_next_conduction_band_eV": 0.0, "hole_mass_mₑ": 8.2, "hole_masses_by_direction_mₑ": {"along b": 5.5, "along a": 5.7, "normal to the ab plane": "over 50"}, "hole_density_of_states_mass_mₑ": 5.1, "effective_density_of_valence_states_at_300_K_per_cm3": 2.9e+20, "valence_top_at": "Γ", "distance_to_the_next_valence_band_eV": 0.09}, "structure": {"cell": {"a": 7.289, "b": 6.233, "c": 15.733, "beta": 100.61}, "sites": [["C", "2a", 0.1008, -0.0027, 0.2417], ["C", "2a", 0.0782, 0.3913, 0.94], ["C", "2a", 0.1337, 0.8862, 0.0908], ["C", "2a", 0.1089, 0.5, 0.7884], ["C", "2a", 0.1821, 0.8327, 0.1871], ["C", "2a", 0.1631, 0.5499, 0.8847], ["C", "2a", 0.1787, 0.7708, 0.5903], ["C", "2a", 0.1929, 0.7312, 0.5047], ["C", "2a", 0.2221, 0.6658, 0.7473], ["C", "2a", 0.2395, 0.6211, 0.6553], ["C", "2a", 0.2697, 0.5383, 0.4847], ["C", "2a", 0.3156, 0.4282, 0.6326], ["C", "2a", 0.3312, 0.3853, 0.5476], ["C", "2a", 0.3748, 0.5598, 0.897], ["C", "2a", 0.4099, 0.6696, 0.8111], ["H", "2a", 0.138, 0.9586, 0.3106], ["H", "2a", 0.1246, 0.6745, 0.1975], ["H", "2a", 0.1145, 0.4335, 1.0085], ["H", "2a", 0.119, 0.9215, 0.6065], ["H", "2a", 0.1125, 0.7123, 0.8957], ["H", "2a", 0.157, 0.157, 0.2326], ["H", "2a", 0.136, 0.2311, 0.9328], ["H", "2a", 0.1447, 0.8491, 0.455], ["H", "2a", 0.1918, 0.0439, 0.0795], ["H", "2a", 0.1625, 0.3391, 0.7778], ["H", "2a", 0.1985, 0.7696, 0.0538], ["H", "2a", 0.1556, 0.8223, 0.7507], ["H", "2a", 0.333, 0.8166, 0.208], ["H", "2a", 0.3644, 0.3082, 0.6817], ["H", "2a", 0.3903, 0.2354, 0.5307], ["H", "2a", 0.432, 0.3976, 0.897], ["H", "2a", 0.4709, 0.0692, 0.9881], ["H", "2a", 0.5227, 0.5924, 0.7862], ["O", "2a", 0.3507, 0.4159, 0.1539], ["O", "2a", 0.369, 0.0289, 0.8466], ["O", "2a", 0.4628, 0.6718, 0.9714], ["N", "2a", 0.4809, 0.8895, 0.8343], ["Br", "2a", 0.2914, 0.4799, 0.3682]], "relaxed_in": "r²SCAN+rVV10", "starting_structure": "a measured one from the Crystallography Open Database"}, "ground_state": {"method": "r²SCAN+rVV10", "program": "dft", "energy_above_hull_meV_per_atom": 267, "magnetic_order": "none"}, "notes_on_the_results": {"notes": ["Electrons, whose edge lies at the zone-boundary point k = (0.5, 0.5, −0.5): 28.0 mₑ along b, 70 along a and 5100 normal to the ab plane, with a harmonic mean of 60. Their density-of-states mass, with all bands and valleys, is 22.1 mₑ. Two bands meet at the edge, to within 5 meV.", "Holes, whose edge lies at Γ: 5.46 mₑ along b, 5.66 along a and 130 normal to the ab plane, with a harmonic mean of 8.16. Their density-of-states mass, with all bands and valleys, is 5.09 mₑ. At the edge's own wavevector, the next band lies 0.26 eV lower. Among the states within 0.1 eV of the edge, that vertical distance falls to about 0.09 eV.", "The remaining notes are on the crystal's structure and ground state.", "Its volume ends 6% smaller than in the measured structure from which it began. The calculation leaves out thermal and zero-point expansion."], "on_the_method": {"known_error": "We have no test on crystals of molecules or on bands as narrow as its electrons' and holes', whose masses depend strongly on the functional, and whose real carriers often hop as small polarons."}}, "run_times": {"this_property": ["r²SCAN+rVV10 single point with band energies, 5 runs (76 atoms, 18 k-points): from 15 s (bands at 1 k-point) to 5.0 min (bands at 320 k-points) on 16 vCPUs (Intel Xeon), summing to 12 min.", "BoltzTraP2, band interpolation and Boltzmann transport (76 atoms, 5 bands, 112 irreducible k-points): 3 s on 4 vCPUs (AMD EPYC).", "Together these used 3.2 vCPU-hours."]}}